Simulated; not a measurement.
{"formula": "Rb2MgI2Cl2", "space_group": "I4/mmm", "property": "effective masses", "method": {"name": "r²SCAN+rVV10 without spin–orbit coupling or phonons, as the bare bands' conductivity masses, averaged over each edge's carriers at 300 K", "program": "The DFT code and BoltzTraP2 26.3.1", "known_error": "In our tests against HSE06 with spin–orbit coupling, r²SCAN's mean masses were 8% off for the electrons of 12 semiconductors and 13% off for the holes of nine, which were mostly too light."}, "notes": ["A carrier's mass is the harmonic mean over directions.", "The distance to the next band is the least at one k-point, among the states within 0.1 eV of the edge.", "Spin–orbit coupling on its heavy atoms can change the masses markedly.", "Spin–orbit coupling splits a degenerate valence top, and can make the holes' density-of-states mass lighter.", "The remaining notes are on the crystal's structure and ground state.", "The gap of a halide in r²SCAN+rVV10 is typically 25 to 35% too narrow, by our tests.", "With spin–orbit coupling a gap in r²SCAN+rVV10 is usually too narrow, so it needn't be nearer the real one than the gap without."], "values": {"electron_mass_mₑ": 0.45, "electron_masses_by_direction_mₑ": {"in the ab plane": 0.42, "along c": 0.52}, "electron_density_of_states_mass_mₑ": 0.44, "effective_density_of_conduction_states_at_300_K_per_cm3": 7.2e+18, "conduction_bottom_at": "Γ", "distance_to_the_next_conduction_band_eV": 1.26, "hole_mass_mₑ": 2.2, "hole_masses_by_direction_mₑ": {"in the ab plane": 2.0, "along c": 2.9}, "hole_density_of_states_mass_mₑ": 3.3, "effective_density_of_valence_states_at_300_K_per_cm3": 1.5e+20, "valence_top_at": "Γ", "distance_to_the_next_valence_band_eV": 0.0}, "structure": {"cell": {"a": 5.091, "c": 17.824}, "sites": [["Rb", "4e", 0, 0, 0.3701], ["Mg", "2a", 0, 0, 0], ["I", "4e", 0, 0, 0.1637], ["Cl", "4c", 0, 0.5, 0]], "relaxed_in": "r²SCAN+rVV10", "starting_structure": "a calculated one from the Alexandria database"}, "ground_state": {"method": "r²SCAN+rVV10", "program": "dft", "energy_above_hull_meV_per_atom": 0, "magnetic_order": "none"}, "notes_on_the_results": {"notes": ["Two bands meet at the valence top, to within 5 meV."]}, "run_times": {"this_property": ["r²SCAN+rVV10 single point with band energies, 2 runs (7 atoms, 75 k-points): 8 s (bands at 19 k-points) and 16 s (bands at 30 k-points) on 4 vCPUs (Intel Xeon).", "r²SCAN+rVV10 single point with band energies, 4 runs (7 atoms, 75 k-points): from 4 s (bands at 161 k-points) to 12 s (bands at 320 k-points) on 16 vCPUs, summing to 33 s.", "BoltzTraP2, band interpolation and Boltzmann transport (7 atoms, 6 bands, 345 irreducible k-points): 10 s on 4 vCPUs (AMD EPYC).", "Together these used 11 vCPU-minutes."]}}